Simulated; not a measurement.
{"formula": "KBr4", "space_group": "P-1", "property": "relaxed structure and formation energy", "method": {"name": "r²SCAN+rVV10", "program": "dft"}, "notes": ["The hull is built from a list of measured and predicted phases of these elements, in the same method. Most of those were relaxed by a learned potential and then loosely by DFT, which in a few left the potential's cell as it was.", "A label such as Br1 counts that element's sites, in the structure's order.", "The formation energy is relative to bcc K and solid Br₂.", "The gap of a halide in r²SCAN+rVV10 is typically 25 to 35% too narrow, by our tests."], "structure": {"cell": {"a": 4.513, "b": 8.227, "c": 9.843, "alpha": 102.45, "beta": 93.04, "gamma": 109.32}, "sites": [["K", "2i", 0.176, 0.6819, 0.7637], ["Br", "1a", 0, 0, 0], ["Br", "1h", 0.5, 0.5, 0.5], ["Br", "2i", 0.1535, 0.0264, 0.2608], ["Br", "2i", 0.3475, 0.7307, 0.4], ["Br", "2i", 0.4563, 0.5734, 0.1152]], "relaxed_in": "r²SCAN+rVV10", "before_relaxation": {"source": "a calculated one from the Alexandria database", "space_group": "P-1", "cell": {"a": 5.086, "b": 8.185, "c": 10.419, "alpha": 100.19, "beta": 90.88, "gamma": 107.22}, "sites": [["K", "2i", 0.1817, 0.684, 0.766], ["Br", "1a", 0, 0, 0], ["Br", "1h", 0.5, 0.5, 0.5], ["Br", "2i", 0.1856, 0.0433, 0.2398], ["Br", "2i", 0.3151, 0.697, 0.3773], ["Br", "2i", 0.4472, 0.5605, 0.1102]]}}, "values": {"formation_energy_eV_per_atom": -0.798, "energy_above_hull_meV_per_atom": 32, "cohesive_energy_eV_per_atom": 2.17, "band_gap_eV": 1.98, "gap_is_direct": false, "least_direct_gap_eV": 2.12, "density_g_per_cm3": 3.57, "volume_Å3_per_atom": 33.37, "magnetic_order": "none", "dimensions_of_bonding": 3, "is_polar": false, "nearest_neighbours_Å": {"Br–Br": 2.45, "K–Br": 3.24}, "neighbours": {"K": "11 Br at 3.24 to 4.01 Å [1 more Br at 4.65 Å]", "Br1": "2 Br at 2.57 Å (180° apart) and 4 K (2 at 3.44 and 2 at 4.01 Å)", "Br2": "2 Br at 2.58 Å (180° apart) and 4 K (2 at 3.36 and 2 at 3.57 Å)", "Br3": "1 Br at 2.57 Å and 2 K at 3.24 and 3.26 Å", "Br4": "2 Br at 2.58 and 2.96 Å (91° apart) and 2 K at 3.41 and 3.78 Å", "Br5": "2 Br at 2.45 and 2.96 Å (176° apart) and 3 K (1 at 3.38, 1 at 3.43 and 1 at 4.00 Å)"}, "lowest_mixture_of_other_formulas": [{"formula": "KBr3", "space_group": "Pnma", "share_of_atoms": 0.8, "formation_energy_eV_per_atom": -1.036, "structure_is_by_analogy": true}, {"formula": "Br2", "share_of_atoms": 0.2}], "energy_above_that_mixture_meV_per_atom": 32}, "notes_on_the_results": {"notes": ["DFT reaches this structure both by itself and after a learned potential has taken the relaxation's first steps. No distortion of lower symmetry was looked for, except any that an order of spins or orbitals brings, so the crystal may be unstable against one.", "Another structure of this formula, one from Alexandria in space group P1, lies 1 meV per atom above the crystal, which counts as a tie, and has nearly the same volume.", "No moments survive from a start with parallel spins.", "The band gap is indirect, from the zone-boundary point k = (0.5, 0, −0.5) to a point near k = (−0.05, 0.3, 0.36). The least direct gap lies at a point near k = (−0.46, 0.09, 0.58). Here k is in the reciprocal axes of the conventional cell."], "on_the_method": {"known_error": "On compounds with a large volume per atom in our tests, it missed measured formation enthalpies by 0.06 eV per atom and volumes by 1.7% on average. Its competing phases and elements may have used any of our builds. Put on one zero, their energies agreed within 0.13 meV per atom in nine of ten, but about one magnetic run in fifty ended in another state."}}, "run_times": {"relaxation_and_ground_state": ["The learned potential PET-MAD, first guess at the structure, which DFT may not use (10 atoms): 14 s on 4 vCPUs (AMD EPYC).", "r²SCAN+rVV10 single point, 3 runs (10 atoms): from 5 s (30 k-points, spin-polarised) to 10 s (140 k-points) on 16 vCPUs (AMD EPYC), summing to 21 s.", "r²SCAN+rVV10 relaxation, 3 runs (10 atoms): from 6 s (24 k-points, 2 steps) to 12 s (30 k-points, 12 steps) on 16 vCPUs (AMD EPYC), summing to 26 s.", "r²SCAN+rVV10 single point with band energies, 4 runs (10 atoms, 30 k-points): from 7 s (bands at 60 k-points) to 10 s (bands at 84 k-points) on 16 vCPUs (AMD EPYC), summing to 34 s.", "Together these used 23 vCPU-minutes."]}}